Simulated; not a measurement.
{"step": "SiClF3* → SiClF2* + F*", "face": "NiSi(010)", "about": "Part of a network of reactions for the thermal atomic layer deposition of NiSi on itself. The slab was cut from the crystal at rev-vdW-DF2's lattice (a = 5.156, b = 3.364, c = 5.600 Å), and is 6.7 Å thick, with its lowest 40% of atoms held and Ni and Si outermost. In rev-vdW-DF2 its surface energy is 16% above that of the lowest face that was tried, (111), at chemical potentials midway between those of the film's equilibria with its two neighbouring solids. In rev-vdW-DF2's tests of this slab with Cl, CO and an adatom, a finer k-mesh than the energies' moved an energy of adsorption by up to 0.01 eV (0.9%), a wider cell (where the site was the same) by 0.05 eV (3.9%), and more held layers by 0.03 eV (2.3%), where the percentages are of those energies' mean size. Large adsorbates in the wide cell also shift the top atoms sideways, by up to 0.5 Å, which those tests don't cover. ", "method": "Plane-wave PAW DFT in our DFT code. rev-vdW-DF2 made the structures and vibrations, from starts that learned potentials proposed, and r²SCAN+rVV10, optB88-vdW and RPBE are single points on those structures. optB88-vdW is close kin to rev-vdW-DF2, so their agreement shows little, and RPBE has no dispersion, so it binds large fragments too weakly. A star marks what is adsorbed. Each fragment is alone in its cell on a clean face, where a film that grows is crowded and rough. Energies are electronic, with no zero-point energy unless they say so. The slab is Ni40Si40, with its lowest 32 atoms held, in a cell of 1.16 nm² by 25 Å, with a dipole correction. Its k-mesh is 2×2 shifted for structures and 3×3 shifted for energies, which are extrapolated from a Gaussian smearing of 0.2 eV. Each energy had a search for lower electronic states. rev-vdW-DF2's also tested for a magnet, and the other methods have spin only where it found one. Wavenumbers are with the slab held still, so by the reduced mass the stretch of a bond to one of its atoms is too low, by up to about half where that atom is much the lighter. Reactants and products are each at their lowest found, and apart, from runs that aren't among those timed here. For a metal complex that any cycle doses, a whole silane, H2, O2, O3 and N2O, that is only among the forms in which it lands from the gas. Free molecules and solids were relaxed in rev-vdW-DF2 too, in cells and meshes of their own, and each method has one cutoff for them and the slab. Atoms count as bonded within 1.22 times the sum of their covalent radii plus 0.1 Å, and hollows of different stacking aren't told apart.", "search": "The learned potential PET-MAD began 18 scans and 40 guesses with the bonds half made, and refined the lowest, which it also tried at 24 other places. Another learned potential climbed from 32 copies of the lowest tops. DFT tried 4 of the lowest paths, and a lower one may exist. Moves between sites and conformers are taken to be faster than the step. One calculator jumped between all these structures, which is the likely cause of any warning on its trajectory's energy.", "known_errors": ["Against 15 barriers of small molecules on Ru, Rh, Ir and NiAl, derived from measurements (three are those of functionals that match molecular beams, one of them RPBE), the mean absolute error was 0.41 eV (46% of the mean size) in rev-vdW-DF2, 0.50 (55%) in r²SCAN+rVV10, 0.35 (39%) in optB88-vdW and 0.16 (18%) in RPBE. On average rev-vdW-DF2 put the 7 from the gas 0.56 eV (77%) too low, the 5 splittings on the surface 0.29 eV (31%) too low and the 3 recombinations 0.28 eV (22%) too high. In rev-vdW-DF2, 29 differences between them of over 0.2 eV (0.87 on average) were 58% off, and 86% had the right sign. So rev-vdW-DF2 missed our pass mark (0.2 eV and 25%, with differences under 50% off and 85% right in sign). RPBE met it. Trends between faces are barely tested. No measured case had a halogen, a precursor or a large ligand, or was on Mo or a silicide.", "A random 162 steps were searched again on PET-MAD alone, about three times as hard and from another seed. In rev-vdW-DF2 its top was over 0.1 eV lower (about 14% of a typical barrier) in 24, and that much higher in 11. Only 10 of the lower ones were converged saddles that lead to the products, and those were at most 0.5 eV lower.", "As a test of the program alone, VASP made r²SCAN+rVV10 single points on the same structures for 1099 steps of smaller fragments without spin. Its barriers differed from our DFT code's by a mean 0.004 eV (0.6% of their mean size), and by at most 0.03."], "outcome": "The top is a saddle that was converged on DFT's forces, with a negative curvature along its mode. DFT relaxations from its two sides gave the structures before and after it. Those could stop at 0.05 eV/Å, so either may be a shelf and no true minimum.", "top_above_the_reactants_eV": {"rev-vdW-DF2": 0.74, "r²SCAN+rVV10": 0.73, "optB88-vdW": 0.77, "RPBE": 1.04, "range": "0.31 eV, 38% of their mean size (0.04 eV without RPBE)"}, "top_above_the_free_molecule_eV": {"rev-vdW-DF2": 0.49, "r²SCAN+rVV10": 0.41, "optB88-vdW": 0.43, "RPBE": 1.19, "range": "0.78 eV, 124% of their mean size (0.08 eV without RPBE)", "signs": "agree"}, "reaction_energy_eV": {"rev-vdW-DF2": -0.86, "r²SCAN+rVV10": -1.04, "optB88-vdW": -0.82, "RPBE": -0.49, "range": "0.55 eV, 69% of their mean size (0.22 eV without RPBE)", "signs": "agree"}, "rates": {"about": "By transition-state theory, at kT/h over the highest in free energy of the top and the two sides, with no tunnelling, diffusion or count of equivalent paths. Where two fragments meet, a constant is per site, and is to be multiplied by both coverages. The adsorbate's atoms vibrate harmonically on a rigid slab, with imaginary modes and those under 50 cm⁻¹ raised to that, which understates the entropy of what is loosely bound.", "°C": [200, 300, 400], "forward": {"rev-vdW-DF2_zero_point_change_to_the_top_eV": -0.04, "rev-vdW-DF2_prefactor_over_the_top_at_300_°C_per_s": "9.9e+11", "log10_rate_constant_per_s": {"rev-vdW-DF2": [4.5, 5.8, 6.8], "r²SCAN+rVV10": [4.6, 5.9, 6.8], "optB88-vdW": [4.1, 5.5, 6.5], "RPBE": [1.3, 3.2, 4.5], "range": [3.3, 2.7, 2.3], "range_without_RPBE": [0.5, 0.4, 0.3]}}, "backward": {"rev-vdW-DF2_zero_point_change_to_the_top_eV": -0.01, "rev-vdW-DF2_prefactor_over_the_top_at_300_°C_per_s": "5.5e+12", "log10_rate_constant_per_s": {"rev-vdW-DF2": [-4.3, -1.3, 0.8], "r²SCAN+rVV10": [-6.1, -2.8, -0.5], "optB88-vdW": [-4.2, -1.2, 0.9], "RPBE": [-3.4, -0.6, 1.4], "range": [2.7, 2.2, 1.9], "range_without_RPBE": [1.9, 1.6, 1.4]}}, "from_the_gas": {"about": "Of an ideal gas that is trapped at every collision, and then either leaves or takes this step, on 15 sites a nm².", "collisions_per_site_and_s_at_10_Pa": [7400.0, 6700.0, 6200.0], "log10_chance_per_collision": {"rev-vdW-DF2": [-9.0, -8.0, -7.2], "r²SCAN+rVV10": [-8.2, -7.2, -6.6], "optB88-vdW": [-8.4, -7.5, -6.7], "RPBE": [-16.5, -14.2, -12.5], "range": [8.3, 7.0, 5.9], "range_without_RPBE": [0.8, 0.8, 0.6]}}}, "in_rev-vdW-DF2": {"apart": {"SiClF3*": "no bond to the slab", "F*": "F to 1 Si", "SiClF2*": "Si to 1 Si; Cl to 1 Ni"}, "along_the_path": {"before": {"eV_against_the_top_on_the_structures_mesh": -0.73, "parting_Si2–F3_Å": 1.58, "bonded": "no bond to the slab"}, "top": {"eV_against_the_top_on_the_structures_mesh": 0.0, "parting_Si2–F3_Å": 1.7, "bonded": "Si to 1 Si; F to 1 Si"}, "after": {"eV_against_the_top_on_the_structures_mesh": -1.53, "parting_Si2–F3_Å": 3.05, "bonded": "Si to 1 Si; F to 1 Si"}}, "at_the_top": {"bonds_to_the_slab_Å": {"Si2–Si(s)": [2.77], "F3–Si(s)": [2.13]}, "own_bonds_Å": {"F1–Si2": 1.61, "Si2–F3": 1.7, "Si2–F4": 1.61, "Si2–Cl5": 2.08}, "bader_charge_e": -0.39, "bader_charges_e": {"F1": -0.86, "Si2": 2.92, "F3": -0.9, "F4": -0.83, "Cl5": -0.72}, "work_function_eV": {"clean": 5.01, "with_it": 5.51}, "largest_move_of_a_slab_atom_Å": 0.14, "wavenumbers_cm-1": "128i 10 28 50 85 87 156 193 252 322 377 462 593 814 851", "structure_Å": "F1 0.00 0.00 2.71; Si2 1.60 -0.18 2.65; F3 2.42 1.04 1.82; F4 1.96 0.47 4.07; Cl5 2.47 -2.03 3.00; Si(s) 1.07 -1.07 0.08; Si(s) 3.22 1.48 -0.11"}}, "notes": ["SiClF3* is taken as it lands from the gas, with no full bond from its Si to the slab. A form with one may be much lower, and may be the one in which it lands on another face.", "In RPBE the reactant lies above the free molecule at this structure, so that method's rates here mean little."], "run_times": ["a search for a fragment's poses with the learned potential PET-MAD (85 atoms): 1,440 s on 16 vCPUs (Intel Xeon).", "a search for a step's saddles with the learned potential PET-MAD (85 atoms): 1,278 s on 16 vCPUs (Intel Xeon).", "rev-vdW-DF2 search for a saddle and its ends in our DFT code, with the learned potential PET-MAD choosing the steps, 2 runs (85 atoms): 456 to 1,016 s each on 16 vCPUs (AMD EPYC).", "rev-vdW-DF2 relaxation of a slab in our DFT code (80 atoms): 40 s on 16 vCPUs (Intel Xeon).", "rev-vdW-DF2 single point on a slab in our DFT code, with a search for lower electronic states, 3 runs (80 to 85 atoms): 38 to 545 s each on 16 vCPUs (Intel Xeon).", "r²SCAN+rVV10 single point on a slab in our DFT code, with a search for lower electronic states, 2 runs (80 to 85 atoms): 174 to 477 s each on 16 vCPUs (AMD EPYC, Intel Xeon).", "optB88-vdW single point on a slab in our DFT code, with a search for lower electronic states, 2 runs (80 to 85 atoms): 35 to 137 s each on 16 vCPUs (AMD EPYC, Intel Xeon).", "RPBE single point on a slab in our DFT code, with a search for lower electronic states, 2 runs (80 to 85 atoms): 28 to 39 s each on 16 vCPUs (AMD EPYC).", "searches for saddles and their ends with a learned potential, and not DFT (85 atoms): 32 s on one shared H100.", "rev-vdW-DF2 force constants of an adsorbate by finite differences in our DFT code (85 atoms): 1,232 s on 16 vCPUs (Intel Xeon)."]}